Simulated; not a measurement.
{"formula": "C26H16N8O2", "space_group": "P-1", "property": "orbital make-up of the electronic states", "method": {"name": "r²SCAN+rVV10, with Löwdin's projections of the states", "program": "our DFT code", "known_error": "In our tests on 61 crystals, our DFT code and VASP agreed within 0.05 eV on a centre and 1 point on a share nine times in ten, but another choice of orbitals often changes a share by 10 to 60% of itself, and typically moves a centre by 0.1 eV, or by 0.3 for an early metal's d and 0.7 for a metal's p."}, "notes": ["Our DFT code projects the states on free atoms' orbitals, made orthogonal by Löwdin's method, and our own script averages over energy, so counts and shares are approximate.", "A shell's centre is the mean energy of the middle 80% of its filled states, over all its element's atoms, and its marks are the means around their 10% and 90% points. Its count includes its share of the bonds, so a formally empty shell has one too.", "Energies are from the valence-band top, and states are counted down to −12 eV. A shell may have gaps between its marks, so its centre is a mean and needn't be a level. Weight in a distant band can pull a mark far out, and the centre too.", "The shares of the highest filled and the lowest empty state are means over any states that are degenerate with them. Those within 0.3 eV can differ, since a flatter band nearby can outweigh that state.", "The rest of the states lies in shells that aren't named, such as most elements' outer s, or in no orbital, as between the atoms."], "caution": "Some of these results are doubtful; see the notes after them.", "structure": {"cell": {"a": 7.542, "b": 8.562, "c": 9.505, "alpha": 74.49, "beta": 80.13, "gamma": 61.67}, "sites": [["C", "2i", 0.0292, 0.2635, 0.1115], ["C", "2i", 0.0601, 0.939, 0.2186], ["C", "2i", 0.0804, 0.0947, 0.2127], ["C", "2i", 0.1307, 0.7975, 0.3382], ["C", "2i", 0.1717, 0.1058, 0.3254], ["C", "2i", 0.2238, 0.8092, 0.4492], ["C", "2i", 0.2474, 0.9608, 0.4451], ["C", "2i", 0.3054, 0.3461, 0.6555], ["C", "2i", 0.395, 0.3198, 0.7843], ["C", "2i", 0.4113, 0.0167, 0.8749], ["C", "2i", 0.4368, 0.4615, 0.7928], ["C", "2i", 0.4472, 0.1606, 0.8916], ["C", "2i", 0.4613, 0.8621, 0.9794], ["H", "2i", -0.0054, 0.9281, 0.131], ["H", "2i", 0.0713, 0.5642, 0.0696], ["H", "2i", 0.1174, 0.6746, 0.3476], ["H", "2i", 0.2027, 0.3306, 0.352], ["H", "2i", 0.2794, 0.6952, 0.5411], ["H", "2i", 0.3195, 0.9669, 0.5314], ["H", "2i", 0.3433, 0.0326, 0.7771], ["H", "2i", 0.4344, 0.7538, 0.965], ["O", "2i", 0.0573, 0.6883, 0.0132], ["N", "2i", 0.0808, 0.3685, 0.1588], ["N", "2i", 0.1703, 0.2706, 0.2883], ["N", "2i", 0.2353, 0.3675, 0.5485], ["N", "2i", 0.4711, 0.5793, 0.7943]], "relaxed_in": "r²SCAN+rVV10", "starting_structure": "a measured one from the Crystallography Open Database"}, "values": {"filled_shells": {"C 2p": {"electrons_per_atom": 2.6, "centre_eV": -5.47, "lower_mark_eV": -10.2, "upper_mark_eV": -1.7}, "H 1s": {"electrons_per_atom": 0.6, "centre_eV": -6.66, "lower_mark_eV": -10.5, "upper_mark_eV": -3.6}, "O 2p": {"electrons_per_atom": 4.7, "centre_eV": -5.25, "lower_mark_eV": -10.2, "upper_mark_eV": -1.5}, "N 2p": {"electrons_per_atom": 3.5, "centre_eV": -4.73, "lower_mark_eV": -9.1, "upper_mark_eV": -1.5}}, "shares_within_0.3_eV_of_the_valence_band_top_percent": {"C 2p": 49, "N 2p": 35, "O 2p": 14, "the rest": 1}, "shares_within_0.3_eV_of_the_conduction_band_bottom_percent": {"C 2p": 70, "N 2p": 28, "O 2p": 1, "the rest": 1}, "shares_of_the_highest_filled_state_percent": {"C 2p": 49, "N 2p": 36, "O 2p": 14, "the rest": 1}, "shares_of_the_lowest_empty_state_percent": {"C 2p": 70, "N 2p": 26, "O 2p": 2, "the rest": 1}}, "ground_state": {"method": "r²SCAN+rVV10", "program": "our DFT code", "energy_above_hull_meV_per_atom": 307, "magnetic_order": "none"}, "notes_on_the_results": {"notes": ["What a shell has below the lowest energy that is counted, as in the 2s bands of N, O and F, is left out, so its count can be short. That limit may run through a band here, so the marks and centres of C 2p, H 1s and O 2p may depend on it.", "The remaining notes are on the crystal's structure and ground state.", "Its volume ends 7% smaller than in the measured structure from which it began. The calculation leaves out thermal and zero-point expansion.", "In r²SCAN+rVV10, a gap as narrow as this crystal's is often half the real one, or less."]}, "run_times": {"this_property": ["Our DFT code, r²SCAN+rVV10 single point with density of states (52 atoms, 80 k-points, 432-point k-mesh for the density of states): 1.7 min on 16 vCPUs (AMD EPYC)."]}}